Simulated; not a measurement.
{"formula": "Nd4O4Se3", "space_group": "Amm2", "property": "effective masses", "method": {"name": "r²SCAN without spin–orbit coupling or phonons, as the bare bands' conductivity masses, averaged over each edge's carriers at 300 K", "program": "Our DFT code and BoltzTraP2 26.3.1", "known_error": "We have no test with 4f electrons in the core, and in our tests against HSE06 with spin–orbit coupling, r²SCAN's mean masses were 8% off for the electrons of 12 semiconductors and 13% off for the holes of nine, which were mostly too light."}, "notes": ["A carrier's mass is the harmonic mean over directions.", "The distance to the next band is the least at one k-point, among the states within 0.1 eV of the edge.", "Real 4f levels, which are left out, can lie within the gap, and then take the place of a band edge.", "Coordinates of k are in the reciprocal axes of the conventional cell.", "The remaining notes are on the crystal's structure and ground state.", "Nd is calculated as trivalent, with its 4f electrons held in the core, so their moment and levels are left out. Its PAW file is pslibrary's, regenerated with an added f projector that was set by agreement with VASP.", "The gap in r²SCAN is typically 20 to 30% too narrow, by our tests."], "caution": "Some of these results are doubtful; see the notes after them.", "values": {"electron_mass_mₑ": 0.26, "electron_masses_by_direction_mₑ": {"along a": 0.095, "along b": 1.8, "along c": 3.6}, "electron_density_of_states_mass_mₑ": 0.73, "effective_density_of_conduction_states_at_300_K_per_cm3": 1.6e+19, "conduction_bottom_at": "zone-boundary point k = (0.5, 0, 0)", "distance_to_the_next_conduction_band_eV": 1.33, "hole_mass_mₑ": 0.66, "hole_masses_by_direction_mₑ": {"along a": 0.41, "along b": 0.55, "along c": 3.6}, "hole_density_of_states_mass_mₑ": 1.3, "effective_density_of_valence_states_at_300_K_per_cm3": 3.7e+19, "valence_top_at": "zone-boundary point k = (0.5, 0, 0)", "distance_to_the_next_valence_band_eV": 0.07}, "structure": {"cell": {"a": 8.494, "b": 4.016, "c": 12.955}, "sites": [["Nd", "2a", 0, 0, 0], ["Nd", "2b", 0.5, 0, 0.017], ["Nd", "4c", 0.2367, 0, 0.6827], ["O", "2a", 0, 0, 0.5875], ["O", "2b", 0.5, 0, 0.6151], ["O", "4c", 0.244, 0, 0.087], ["Se", "2a", 0, 0, 0.3112], ["Se", "4c", 0.3541, 0, 0.3551]], "relaxed_in": "r²SCAN", "starting_structure": "a measured one from the Crystallography Open Database"}, "ground_state": {"method": "r²SCAN", "program": "our DFT code", "energy_above_hull_meV_per_atom": 0, "magnetic_order_without_4f_moments": "none"}, "notes_on_the_results": {"notes": ["HSE06 puts the valence top near k = (0.5, 0.41, 0.91), so the holes' masses may differ from these."]}, "run_times": {"this_property": ["Our DFT code, r²SCAN single point with band energies (11 atoms, 48 k-points, bands at 56 k-points): 22 s on 4 vCPUs (AMD EPYC).", "Our DFT code, r²SCAN single point with band energies, 5 runs (11 atoms, 48 k-points): from 13 s (bands at 179 k-points) to 22 s (bands at 252 k-points) on 16 vCPUs (AMD EPYC), summing to 85 s.", "BoltzTraP2, band interpolation and Boltzmann transport (11 atoms, 3 bands, 707 irreducible k-points): 19 s on 4 vCPUs (Intel Xeon).", "Together these used 25 vCPU-minutes."]}}